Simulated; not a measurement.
{"formula": "Co3FeS4", "space_group": "P-43m", "property": "dielectric response", "method": {"name": "r²SCAN+U (U = 2.3 eV on Co and 2.5 eV on Fe) finite displacements for the vibrations and the Born charges, by forces and Berry phases, and HSE06 perturbation theory for the electronic permittivity, at 0 K, in its magnetic order", "program": "dft", "known_error": "In our tests of this method on magnetic insulators in which HSE06 gave a value, most of them with a U, the electronic permittivity was typically 5% from the measured one (12 crystals, whose mean errors reached 10%), and the static one typically 7% (15, many measured at room temperature, whose mean errors reached 21%)."}, "notes": ["Perturbation theory here doesn't take r²SCAN with spin, so the electronic permittivity is HSE06's, on the same structure.", "HSE06, or a U, can also open a gap in a crystal that is really a metal, and an insulator's response then doesn't apply to it.", "The indices and the reflectance, at normal incidence, hold well below the gap and above the vibrations, and the polarisability is by Clausius and Mossotti's relation. A single permittivity is a mean over directions, and the single index and the reflectance follow from the mean electronic permittivity. The principal indices are listed lowest first, and the birefringence is their spread.", "Tensors have x along a and y in the plane of a and b.", "The listed frequencies are harmonic, at Γ and transverse, with each degenerate set given once. Stability away from Γ wasn't calculated.", "The remaining notes are on the crystal's structure and ground state.", "Without a U, r²SCAN can turn an insulating sulfide or selenide with moments into a metal, as r²SCAN did GaV₄S₈ in our tests, though most such metals had no gap in HSE06 either.", "r²SCAN can give a metal moments that are too large, or that the real one lacks, and can choose the wrong order."], "caution": "Some of these results are doubtful; see the notes after them.", "structure": {"cell": {"a": 5.256}, "sites": [["Co", "3c", 0, 0.5, 0.5], ["Fe", "1b", 0.5, 0.5, 0.5], ["S", "4e", 0.2546, 0.2546, 0.2546]], "relaxed_in": "r²SCAN", "starting_structure": "a calculated one from the Alexandria database"}, "values": {"static_permittivity": 9.79, "electronic_permittivity": 6.88, "ionic_permittivity": 2.91, "refractive_index": 2.62, "principal_refractive_indices": [2.496, 2.664, 2.705], "birefringence": 0.209, "reflectance_below_the_gap": 0.201, "electronic_polarisability_Å3_per_formula_unit": 26.1, "static_permittivity_tensor": [[8.04, 0, -0.31], [0, 13.6, 0], [-0.31, 0, 7.76]], "electronic_permittivity_tensor": [[6.37, 0, -0.37], [0, 7.1, 0], [-0.37, 0, 7.17]], "born_charges_e": [{"site": "Co1", "mean": 0.22, "tensor": [[0.22, 0, -0.04], [0, 1.39, 0], [-0.16, 0, -0.96]]}, {"site": "Co2", "mean": 1.78, "tensor": [[1.92, 0.96, 0.08], [0.91, 2.52, 0.03], [0.01, -0.05, 0.89]]}, {"site": "Fe", "mean": 1.46, "tensor": [[1.37, 0, -0.02], [0, 1.0, 0], [0.11, 0, 2.0]]}, {"site": "S1", "mean": -1.61, "tensor": [[-1.1, 0, -0.02], [0, -2.89, 0], [-0.4, 0, -0.85]]}, {"site": "S2", "mean": -1.28, "tensor": [[-0.97, 0, 0], [0, -2.19, 0], [0.67, 0, -0.67]]}, {"site": "S3", "mean": -1.17, "tensor": [[-1.69, 0.07, -0.04], [0.29, -1.18, -0.2], [-0.12, -0.62, -0.64]]}], "infrared_active_frequencies_cm-1": [63, 98, 101, 159, 163, 165, 173, 194, 194, 263, 263, 271, 278, 283, 288, 295, 304, 328, 357, 363, 364], "permittivity_that_each_adds": [1.12, 0.0, 0.0, 0.02, 0.04, 0.02, 0.04, 0.05, 0.07, 0.77, 0.01, 0.0, 0.05, 0.02, 0.04, 0.13, 0.28, 0.0, 0.1, 0.05, 0.1], "other_optical_frequencies_cm-1": [], "highest_polar_longitudinal_frequency_cm-1": 373}, "ground_state": {"method": "r²SCAN", "program": "dft", "energy_above_hull_meV_per_atom": 77, "magnetic_order": "ferrimagnetic"}, "notes_on_the_results": {"notes": ["Those differ slightly, which adds to the error of any difference between the runs, and can by itself fail a check.", "In r²SCAN the gap is under 0.3 eV, so the crystal was relaxed again in r²SCAN+U, with a U of 2.3 eV on Co and 2.5 eV on Fe. These results are for that crystal, and the structure that is given is the one from which it began. The new cell is 13.5% larger, with the space group Cm, and its gap on the k-mesh is 0.59 eV. Any axes, sites and symmetries in these results are that group's.", "Of the 2.91 that the ions add to the mean permittivity, 1.12 comes from the vibration at 63 cm⁻¹ (kinetic energy 74% Co and 24% S), 0.77 from that at 263 cm⁻¹ (72% S and 27% Co) and 0.28 from that at 304 cm⁻¹ (67% S and 32% Co). The polar vibrations' mean frequency, weighted by what each adds and taken over inverse squares, is 97 cm⁻¹.", "The lowest optical vibration's kinetic energy is 74% Co and 24% S, and the highest one's 57% S and 33% Fe.", "In r²SCAN+U the crystal relaxed again into space group Cm, with a volume 13% larger than the given structure's. So the given structure's own values may differ.", "The crystal has no gap in r²SCAN, and a separate run found one of 0.41 eV in HSE06. That gap is from a start with the d or f orbitals filled another way, which ends 21 meV per atom below the usual start, with no atom moved. A run from such a start needn't keep the magnetic order.", "In this method a strain lowers the structure's energy, so it is mechanically unstable, and these values are for it undistorted.", "Where the gap without exact exchange is narrow or closed, as it is here, HSE06's electronic permittivity can be far off.", "A comparison in PBEsol, with a U of 3.32 eV on Co and 3.5 eV on Fe, on the crystal relaxed again, gave no result. In PBEsol+U the crystal has no gap, so it screens a steady field completely. That relaxation, and any run in PBEsol with phonons or Berry phases, count in this record's times, but not in its values."]}, "run_times": {"this_property": ["r²SCAN+U single point (8 atoms, 54 k-points, spin-polarised): 26 s on 4 vCPUs (Intel Xeon).", "r²SCAN+U search for the lowest filling of the orbitals, 3 runs (8 atoms, spin-polarised, light settings): from 36 s (16 k-points) to 4.2 min (3×3×3 k-mesh) on 4 vCPUs (Intel Xeon), summing to 5.9 min.", "r²SCAN+U single point, 7 runs (8 atoms, spin-polarised): from 15 s to 95 s (both of those: 54 k-points) on 4 vCPUs (Intel Xeon), summing to 5.0 min.", "r²SCAN+U single point (8 atoms, 256 k-points, spin-polarised): 24 s on 16 vCPUs (Intel Xeon).", "r²SCAN+U relaxation, 4 runs (8 atoms, spin-polarised): from 23 s (108 k-points, 4 steps) to 78 s (250 k-points, 2 steps) on 16 vCPUs (Intel Xeon), summing to 3.2 min.", "r²SCAN+U single point with band energies, 3 runs (8 atoms, 250 k-points, spin-polarised): from 12 s (bands at 35 k-points) to 37 s (bands at 217 k-points) on 16 vCPUs, summing to 76 s.", "r²SCAN+U finite-difference Γ-point phonons with their ground state (8 atoms, 128 k-points, spin-polarised): 20 min on 16 vCPUs (Intel Xeon).", "r²SCAN+U single point with Berry-phase polarisation, 29 runs (8 atoms, 7×7×7 k-mesh, spin-polarised): 25 to 87 s each on 16 vCPUs, summing to 26 min.", "HSE06 single point (8 atoms, 48 k-points, spin-polarised): 4.8 min on 16 vCPUs (Intel Xeon).", "HSE06 DFPT permittivity and Born charges with their ground state (8 atoms, 48 k-points, further k-points of its own for the field's response, spin-polarised): 9.8 min on 32 vCPUs (Intel Xeon).", "PBEsol+U single point, 8 runs (8 atoms, spin-polarised): from 13 s (32 k-points, light settings) to 34 s (48 k-points) on 4 vCPUs (Intel Xeon), summing to 2.8 min.", "PBEsol+U search for the lowest filling of the orbitals, 2 runs (8 atoms, 16 k-points, spin-polarised, light settings): 67 to 70 s each on 4 vCPUs (Intel Xeon).", "PBEsol+U relaxation, 3 runs (8 atoms, spin-polarised): from 30 s (108 k-points, 9 steps) to 88 s (600 k-points, 6 steps) on 16 vCPUs (Intel Xeon), summing to 2.5 min.", "PBEsol+U single point with band energies, 4 runs (8 atoms, 600 k-points, spin-polarised): from 22 s (bands at 28 k-points) to 2.4 min (bands at 375 k-points) on 16 vCPUs (Intel Xeon), summing to 3.9 min.", "Together these used 23 vCPU-hours."]}}